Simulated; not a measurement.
{"formula": "Ba2Pd4CuSb3", "space_group": "P-4m2", "property": "plasma frequency and Fermi velocity", "method": {"name": "r²SCAN", "program": "The DFT code and BoltzTraP2 26.3.1", "known_error": "In our tests on 28 metals, its plasma frequencies missed the measured ones by 13% in the median and were mostly too high, most of all in the magnets Fe and FeSn, at 1.7 and 2.6 times the measured."}, "notes": ["BoltzTraP2 interpolated the bands from 228 irreducible k-points. The sums over the Fermi surface are at 300 K, without spin–orbit coupling. The plasma frequency is Drude's, unscreened. All electrons are taken to have one mean free path λ, which isn't calculated. Correlations that make electrons heavier are left out."], "structure": {"cell": {"a": 4.69, "c": 10.613}, "sites": [["Ba", "2g", 0, 0.5, 0.255], ["Pd", "1a", 0, 0, 0], ["Pd", "1b", 0.5, 0.5, 0], ["Pd", "2g", 0, 0.5, 0.6157], ["Cu", "1c", 0.5, 0.5, 0.5], ["Sb", "1d", 0, 0, 0.5], ["Sb", "2g", 0, 0.5, 0.8724]], "relaxed_in": "r²SCAN", "starting_structure": "a calculated one from the Alexandria database"}, "values": {"plasma_frequency_eV": 3.88, "rms_fermi_velocity_1e5_m_per_s": 5.22, "resistivity_times_mean_free_path_1e-16_ohm_m2": 18.2, "lowest_plasma_frequency_eV": 2.99, "highest_plasma_frequency_eV": 4.26, "resistivity_times_mean_free_path_along_best_axis_1e-16_ohm_m2": 14.9, "resistivity_times_mean_free_path_along_worst_axis_1e-16_ohm_m2": 33.3}, "ground_state": {"method": "r²SCAN", "program": "dft", "energy_above_hull_meV_per_atom": 26, "magnetic_order": "none"}, "notes_on_the_results": {"notes": ["The plasma frequency is 4.26 eV in the ab plane and 2.99 along c, with a root mean square of 3.88. On their own k-mesh, these sums have 0.50 states per eV and atom at the Fermi level.", "The resistivity times λ is 14.9 × 10⁻¹⁶ Ω m² in the ab plane and 33.3 along c, with a harmonic mean of 18.2."]}, "run_times": {"this_property": ["r²SCAN single point with band energies (10 atoms, 196 k-points, bands at 40 k-points): 33 s on 4 vCPUs (AMD EPYC).", "r²SCAN single point with band energies, 4 runs (10 atoms, 196 k-points): from 17 s (bands at 105 k-points) to 49 s (bands at 320 k-points) on 16 vCPUs (AMD EPYC), summing to 2.3 min.", "BoltzTraP2, band interpolation and Boltzmann transport, 3 runs (10 atoms, 7 bands): from 5 s (40 irreducible k-points) to 7 s (228 irreducible k-points) on 4 vCPUs (AMD EPYC), summing to 18 s.", "Together these used 41 vCPU-minutes."]}}